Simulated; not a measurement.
{"fragment": "Rh(CO)", "formula": "RhCO", "covered_by": "AlCl*, 10 in the cell, or 9.9 a nm²", "face": "Rh(111)", "about": "Part of a network of reactions for the thermal atomic layer deposition of Rh on itself. The slab was cut from the crystal at rev-vdW-DF2's lattice (a = 3.811 Å), and is 6.6 Å thick, with its lowest 50% of atoms held. In rev-vdW-DF2's tests of this slab with Cl, CO and an adatom, a finer k-mesh than the energies' moved an energy of adsorption by up to 0.01 eV (0.6%), a wider cell (where the site was the same) by 0.04 eV (2.1%), and more held layers by 0.06 eV (3.0%), where the percentages are of those energies' mean size. The clean slab has no moment in rev-vdW-DF2, but r²SCAN+rVV10 has a magnetic state that is 3 meV an atom lower, which isn't used.", "method": "Plane-wave PAW DFT in our DFT code. rev-vdW-DF2 made the structures and vibrations, from starts that learned potentials proposed, and r²SCAN+rVV10, optB88-vdW and RPBE are single points on those structures. optB88-vdW is close kin to rev-vdW-DF2, so their agreement shows little. RPBE has no dispersion, so it binds large fragments too weakly, to the slab and to each other. A star marks what is adsorbed. Energies are electronic, with no zero-point energy unless they say so. PET-MAD ran with D3 dispersion. The slab is Rh64, with its lowest 32 atoms held, in a cell of 1.01 nm² by 25 Å, with a dipole correction. Its k-mesh is 2×2 shifted for structures and 3×3 shifted for energies, which are extrapolated from a Gaussian smearing of 0.2 eV. Each energy had a search for lower electronic states. rev-vdW-DF2's also tested for a magnet, and the other methods have spin only where it found one. In a bond or a structure the slab's atoms are marked (s) and the layer's (l), and z is from the slab's highest atom under the layer alone. Atoms count as bonded within 1.22 times the sum of their covalent radii plus 0.1 Å, and hollows of different stacking aren't told apart. Wavenumbers are with the slab held still, so by the reduced mass the stretch of a bond to one of its atoms is too low, by up to about half where that atom is much the lighter. The layer is held still too, so the stretch of a heavy atom's bond to one of its light atoms can be several times too low. The layer's copies are spectators, and whatever the equation names is added to them. Every structure has that same count, which stay whole on the slab but are arranged anew, and its energy is taken against the layer alone, as its own search arranged it, which needn't be the lowest way. What is added can squeeze the spectators into the rest of a small cell, which can cost more than on a wide face at this coverage. Only a metal atom that is added, bare or in a complex, may bond to spectators, and not if one of its ligands is their like. Any other bond to one counts as another species, and so as another step. Whether such a layer would form, or last at a process's temperature, isn't tested here.", "the_layer_alone_in_rev-vdW-DF2": {"copies_by_their_bonds": {"Al to 3 Rh": 9, "Al to 4 Rh": 1}, "contacts_of_bonding_length_between_copies": {"Al–Al": 13, "Al–Cl": 10}}, "known_errors": ["Against 9 binding energies of H, O and small molecules on Ru, Rh and Ir, derived from measurements, the mean absolute error was 0.33 eV (29% of the mean size) in rev-vdW-DF2, 0.49 (43%) in r²SCAN+rVV10, 0.33 (29%) in optB88-vdW and 0.29 (25%) in RPBE. In rev-vdW-DF2, all of them were too strong. RPBE's error is mostly that of NH₃ and two alkanes, which it binds too weakly or not at all. In rev-vdW-DF2, 7 differences between them of over 0.2 eV (0.61 on average) were 25% off, and 100% had the right sign. So rev-vdW-DF2 missed our pass mark (0.2 eV and 25%, with differences under 50% off and 85% right in sign). Trends between faces are barely tested. No measured case had a halogen, a precursor or a large ligand, or was on Mo or a compound.", "In all 26 whole reactions that were checked against tabulated enthalpies (of metal halides, carbonyls and RuO₄), all four methods put the way from the gaseous precursor to the film too far uphill, by a mean 1.6 to 1.9 eV a molecule (47% to 57% of the mean size). Their spread doesn't show this error, and how it's shared among the steps is unknown.", "That check is of clean faces. Among spectators only two values were checked, water's binding among O on Ru and CO's barrier to burning among O on Rh (with 0.44 of a layer, against the measured 0.5), and the mean absolute error was 0.18 eV (20% of the mean size) in rev-vdW-DF2, 0.33 (37%) in r²SCAN+rVV10, 0.18 (21%) in optB88-vdW and 0.27 (30%) in RPBE. These are too few for a pass.", "A lower arrangement may exist. A fragment that is no step's reactant has seldom had such a start.", "Of 161 random states and tops on covered faces, a search twice as long from another seed found one lower by over 0.1 eV for 29 (18%), by 1.12 eV at most, and only a higher one for 25. It found one for 1 of the 2 that had none.", "In 14 random cases with no spin in the narrower cells, VASP's r²SCAN+rVV10 gave the saddles' heights over their two ends within 0.008 eV of this program's on average (1.0% of their mean size), and 0.04 eV at worst."], "search": "The learned potential PET-MAD relaxed 72 starts, and then 32 changes to the lowest. Some were set aside, as it bonded to a spectator (22 starts); a spectator broke up (22 starts); a spectator rose out of contact with the slab (3 starts). Another learned potential relaxed the lowest again. DFT relaxed 5 of the proposed structures.", "reaction": "Rh(solid) + CH4(g) + H2O(g) → Rh(CO)* + 3 H2(g)", "its_energy_eV": {"covered": {"rev-vdW-DF2": 2.27, "r²SCAN+rVV10": 2.55, "optB88-vdW": 1.95, "RPBE": 2.15, "range": "0.60 eV, 27% of their mean size (0.60 eV without RPBE)", "signs": "agree"}, "clean": {"rev-vdW-DF2": 2.05, "r²SCAN+rVV10": 2.22, "optB88-vdW": 1.92, "RPBE": 2.25}}, "rise_from_the_clean_face_eV": {"rev-vdW-DF2": 0.22, "r²SCAN+rVV10": 0.34, "optB88-vdW": 0.03, "RPBE": -0.1, "range": "0.44 eV, 255% of their mean size (0.31 eV without RPBE)", "signs": "differ, but only by RPBE's"}, "in_rev-vdW-DF2": {"bonded": "Rh to 4 Rh; Rh to a spectator's Al (×4)", "bonded_on_the_clean_face": "Rh to 3 Rh; C to 1 Rh", "bonds_to_the_slab_Å": {"Rh1–Rh(s)": [2.66, 2.69, 2.79, 2.95]}, "own_bonds_Å": {"Rh1–C2": 1.87, "C2–O3": 1.15}, "bader_charge_e": -1.24, "bader_charges_e": {"Rh1": -1.07, "C2": 0.93, "O3": -1.09}, "work_function_eV": {"the_layer_alone": 5.01, "with_it": 5.91}, "wavenumbers_cm-1": "115 141 150 169 175 417 441 482 1995", "to_the_nearest_spectators_Å": ["Rh1–Al(l) 2.56", "Rh1–Al(l) 2.57", "Rh1–Al(l) 2.57", "Rh1–Al(l) 2.57"], "structure_Å": "Rh1 0.00 0.00 1.83; C2 0.09 0.35 3.66; O3 0.17 0.65 4.77; Rh(s) 1.30 -0.54 -0.43; Rh(s) -0.04 1.79 -0.31; Rh(s) -1.37 -0.50 -0.43; Rh(s) -0.03 -2.81 0.93; Al(l) -2.20 -1.31 1.68; Al(l) -1.65 1.97 1.70; Al(l) 1.32 2.20 1.76; Al(l) 2.18 -1.36 1.70"}, "notes_on_the_results": {"doubts": ["Rh(CO)*, with the layer, moves an atom of the slab by about 1.35 Å, so it doesn't simply lie on the face as that was cut."]}, "run_times": ["a search for a fragment's layers with the learned potential PET-MAD (96 atoms): 2,758 s on 16 vCPUs (AMD EPYC).", "anneals by molecular dynamics, and relaxations with a learned potential, and not DFT (84 atoms): 102 s on one shared H100.", "relaxations with a learned potential, and not DFT, 2 runs (84 to 87 atoms): 2 s each on one shared H100.", "rev-vdW-DF2 relaxation of a slab in our DFT code, 10 runs (84 to 87 atoms): 61 to 545 s each on 16 vCPUs (AMD EPYC, Intel Xeon).", "rev-vdW-DF2 single point on a slab in our DFT code, with a search for lower electronic states, 4 runs (84 to 87 atoms): 100 to 490 s each on 16 vCPUs (AMD EPYC, Intel Xeon).", "a search for a fragment's poses with the learned potential PET-MAD (67 atoms): 126 s on 16 vCPUs (AMD EPYC).", "a search for a fragment's poses among spectators with the learned potential PET-MAD (87 atoms): 725 s on 16 vCPUs (Intel Xeon).", "r²SCAN+rVV10 single point on a slab in our DFT code, with a search for lower electronic states, 2 runs (84 to 87 atoms): 149 to 526 s each on 16 vCPUs (AMD EPYC, Intel Xeon).", "optB88-vdW single point on a slab in our DFT code, with a search for lower electronic states, 2 runs (84 to 87 atoms): 63 to 80 s each on 16 vCPUs (AMD EPYC, Intel Xeon).", "RPBE single point on a slab in our DFT code, with a search for lower electronic states, 2 runs (84 to 87 atoms): 39 to 73 s each on 16 vCPUs (AMD EPYC).", "rev-vdW-DF2 force constants of an adsorbate by finite differences in our DFT code (87 atoms): 367 s on 16 vCPUs (AMD EPYC)."]}